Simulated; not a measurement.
{"material": "In(101) on W₂C(111) (ζ-Fe₂N structure)", "family": "metal films on conducting carbides and nitrides", "design": {"metal": "In(101)", "substrate": "W2C(111)"}, "interface": "In(101) on W₂C(111) (ζ-Fe₂N structure)", "metal_structure": "body-centred tetragonal", "model": "A clean film on a clean face, at 0 K. It is strained to a common cell with at least six of its atoms to a layer, and never to a smaller one or a multiple of that, even where the two lattices match, so it usually meets the face at many different sites. The work of adhesion is the work to part them, or twice the metal's surface energy if that is less. The contact angle follows from it by the Young–Dupré equation.", "method": "r²SCAN+rVV10 with PAW at 450 eV, in the DFT code. The learned potential PET-MAD searched for the face's reconstruction and the film's placing, and DFT relaxed the lowest that it found, with the ceramic's lower half held and the film's outer layers rigid. There is no dipole correction. Each material's crystal and surface energy, and an insulator's band edges, were calculated once beforehand, and aren't among this design's timed runs.", "check_against_measurements": {"summary": "The work of adhesion was compared with published wetting, mostly read at second hand (Samsonov 1980, Xiao 1996, Nicholas 1998, Frage 2002, and others). Nearly all is of liquid drops, whose works were divided by 0.78, the median ratio of the liquids' measured tensions to the calculated surface energies. Only six pairs on these crystals were scored, too few for a verdict. Changes between Ag, Cu, Co and Ni on TiN were 0.89 J/m² off, against 1.68 for predicting none. The one change of substrate was 2.7 J/m² off, against a single doubtful angle for Co on ZrN, so the least change is supported only for a change of metal. On TiN and TiC, Ag, Cu, Co and Sn came out 0.5 to 1.2 J/m² too high. Pairs that reacted in the laboratory or were disputed were left out, though some are allowed here, such as Co on TiC. The angle was not scored, and the height is unchecked. Those six are all on the rock salt structure. Two that were found later, Cu on Mo₂C and Ag on Ti₂SnC, were missed by 0.1 and 0.2 J/m². The second was calculated to wet fully, so its value is just twice silver's surface energy. The other structures are unchecked, as are films of Sb, Bi and compounds.", "properties": {"work of adhesion": {"bar": "missed, with an error in a change of 1.30 J/m² where at most 0.45 was allowed, on 4 independent changes where 8 were needed", "least_change_taken_as_resolved": "1.5 J/m²"}}}, "caution": "Some of these results are doubtful; see the notes after them.", "work_of_adhesion_J_per_m2": 1.03, "work_to_part_J_per_m2": 2.36, "work_to_part_before_sides_relax_J_per_m2": 2.95, "work_to_part_by_PET_MAD_J_per_m2": 1.96, "given_back_as_sides_relax_J_per_m2": {"film": 0.35, "ceramic": 0.24}, "contact_angle_degrees": 0, "metal_surface_energy_J_per_m2": 0.52, "ceramic_surface_energy_mean_of_both_faces_J_per_m2": 3.06, "first_layer_above_highest_ceramic_atom_angstrom": 1.64, "first_layer_to_nearest_ceramic_atom": {"In–W": {"least_angstrom": 2.78, "mean_angstrom": 2.9, "film_atoms": 10, "film_atoms_near_the_least": 10, "near_means_within_angstrom": 0.35}, "In–C": {"least_angstrom": 2.52, "mean_angstrom": 3.14, "film_atoms": 10, "film_atoms_near_the_least": 3, "near_means_within_angstrom": 0.35}}, "in_the_top_angstrom_of_a_cell_of_the_bare_face": "3 W and 3 C", "area_angstrom2": 98.1, "film_principal_strains": [0.0485, -0.0147], "angle_as_laid_between_film_shortest_in_plane_bond_and_face_shortest_repeat_degrees": 61.2, "k_mesh": [4, 2, 1], "crystals": ["W₂C is indexed in Pbcn, with a = 4.710 Å, b = 6.064 Å, c = 5.195 Å, as DFT relaxed it. It started from the Materials Project's entry mp-2034, which PET-MAD relaxed first."], "structure_relaxed_by_PET_MAD": {"cell_angstrom": [[7.013, 0.0, 0.0], [0.685, 13.993, 0.0], [0.0, 0.0, 29.234]], "elements": ["W", "W", "W", "W", "C", "C", "C", "C", "W", "W", "W", "W", "C", "C", "C", "C", "W", "W", "W", "W", "W", "W", "W", "W", "W", "W", "W", "W", "C", "C", "C", "C", "W", "W", "W", "W", "C", "C", "C", "C", "W", "W", "W", "W", "W", "W", "W", "W", "W", "W", "W", "W", "C", "C", "C", "C", "W", "W", "W", "W", "C", "C", "C", "C", "W", "W", "W", "W", "W", "W", "W", "W", "In", "In", "In", "In", "In", "In", "In", "In", "In", "In", "In", "In", "In", "In", "In", "In", "In", "In", "In", "In", "In", "In", "In", "In", "In", "In", "In", "In", "In", "In", "In", "In", "In", "In", "In", "In", "In", "In", "In", "In"], "positions_angstrom": [[0.336, 6.706, 5.623], [4.184, 13.702, 5.623], [2.642, 4.711, 5.773], [6.491, 11.707, 5.773], [2.204, 1.266, 5.622], [6.052, 8.263, 5.622], [0.563, 4.571, 5.5], [4.412, 11.567, 5.5], [5.583, 4.457, 6.158], [2.419, 11.454, 6.158], [0.819, 2.601, 6.373], [4.668, 9.598, 6.373], [4.114, 6.001, 6.308], [0.95, 12.998, 6.308], [5.733, 2.38, 6.342], [2.569, 9.376, 6.342], [3.662, 2.369, 6.717], [0.498, 9.366, 6.717], [5.795, 0.372, 6.924], [2.631, 7.369, 6.924], [1.677, 0.063, 7.44], [5.526, 7.06, 7.44], [0.806, 5.139, 7.73], [4.655, 12.136, 7.73], [3.631, 4.931, 8.267], [7.48, 11.927, 8.267], [5.86, 3.022, 8.517], [2.696, 10.019, 8.517], [3.779, 2.855, 8.732], [0.615, 9.852, 8.732], [2.195, 6.405, 8.719], [6.044, 13.402, 8.719], [1.697, 2.727, 8.983], [5.546, 9.723, 8.983], [3.946, 0.824, 9.302], [0.782, 7.821, 9.302], [0.277, 4.201, 9.532], [4.126, 11.198, 9.532], [1.859, 0.703, 9.532], [5.708, 7.7, 9.532], [6.783, 0.566, 9.758], [3.618, 7.554, 9.769], [5.81, 5.636, 10.03], [2.645, 12.635, 10.012], [1.762, 5.305, 10.497], [5.604, 12.309, 10.499], [3.956, 3.515, 10.745], [0.778, 10.5, 10.749], [6.778, 3.161, 11.252], [3.587, 10.143, 11.236], [2.041, 1.281, 11.592], [5.888, 8.281, 11.58], [6.954, 1.087, 11.818], [3.791, 8.079, 11.836], [7.014, 3.825, 13.429], [3.768, 10.842, 13.329], [4.836, 0.939, 11.974], [1.661, 7.934, 11.991], [3.993, 5.989, 12.191], [0.779, 12.991, 12.198], [3.492, 2.422, 12.582], [7.305, 9.388, 12.601], [1.909, 5.932, 12.577], [5.709, 12.959, 12.594], [6.825, 5.705, 12.565], [3.63, 12.73, 12.507], [2.028, 3.878, 12.946], [5.839, 10.887, 12.939], [4.928, 3.658, 13.405], [1.689, 10.661, 13.401], [7.049, 1.818, 13.754], [3.853, 8.84, 13.744], [7.858, 2.554, 16.425], [10.273, 4.342, 15.647], [8.581, 6.752, 14.889], [5.256, 6.535, 14.869], [13.23, 9.456, 15.44], [9.149, 9.511, 16.0], [7.534, 12.896, 15.064], [4.314, 12.064, 15.472], [10.204, 14.742, 14.565], [5.673, 15.64, 15.674], [6.447, 4.141, 18.475], [10.12, 3.792, 18.53], [8.316, 6.661, 18.134], [11.739, 6.681, 17.936], [9.998, 9.368, 18.66], [6.394, 9.422, 18.446], [7.755, 12.191, 17.983], [11.374, 12.155, 18.416], [9.433, 14.698, 18.542], [12.87, 14.955, 18.51], [8.454, 2.974, 21.035], [11.96, 2.974, 21.035], [9.994, 5.773, 21.035], [6.487, 5.773, 21.035], [11.533, 8.572, 21.035], [8.027, 8.572, 21.035], [9.566, 11.37, 21.035], [6.06, 11.37, 21.035], [11.106, 14.169, 21.035], [7.6, 14.169, 21.035], [8.134, 4.931, 23.734], [11.641, 4.931, 23.734], [9.674, 7.73, 23.734], [6.168, 7.73, 23.734], [11.214, 10.528, 23.734], [7.707, 10.528, 23.734], [9.247, 13.327, 23.734], [12.753, 13.327, 23.734], [10.786, 16.126, 23.734], [7.28, 16.126, 23.734]]}, "structure_relaxed_by_DFT": {"cell_angstrom": [[7.013, 0.0, 0.0], [0.685, 13.993, 0.0], [0.0, 0.0, 29.234]], "elements": ["W", "W", "W", "W", "C", "C", "C", "C", "W", "W", "W", "W", "C", "C", "C", "C", "W", "W", "W", "W", "W", "W", "W", "W", "W", "W", "W", "W", "C", "C", "C", "C", "W", "W", "W", "W", "C", "C", "C", "C", "W", "W", "W", "W", "W", "W", "W", "W", "W", "W", "W", "W", "C", "C", "C", "C", "W", "W", "W", "W", "C", "C", "C", "C", "W", "W", "W", "W", "W", "W", "W", "W", "In", "In", "In", "In", "In", "In", "In", "In", "In", "In", "In", "In", "In", "In", "In", "In", "In", "In", "In", "In", "In", "In", "In", "In", "In", "In", "In", "In", "In", "In", "In", "In", "In", "In", "In", "In", "In", "In", "In", "In"], "positions_angstrom": [[0.336, 6.706, 5.623], [4.184, 13.702, 5.623], [2.642, 4.711, 5.773], [6.491, 11.707, 5.773], [2.204, 1.266, 5.622], [6.052, 8.263, 5.622], [0.563, 4.571, 5.5], [4.412, 11.567, 5.5], [5.583, 4.457, 6.158], [2.419, 11.454, 6.158], [0.819, 2.601, 6.373], [4.668, 9.598, 6.373], [4.114, 6.001, 6.308], [0.95, 12.998, 6.308], [5.733, 2.38, 6.342], [2.569, 9.376, 6.342], [3.662, 2.369, 6.717], [0.498, 9.366, 6.717], [5.795, 0.372, 6.924], [2.631, 7.369, 6.924], [1.677, 0.063, 7.44], [5.526, 7.06, 7.44], [0.806, 5.139, 7.73], [4.655, 12.136, 7.73], [3.631, 4.931, 8.267], [7.48, 11.927, 8.267], [5.86, 3.022, 8.517], [2.696, 10.019, 8.517], [3.779, 2.855, 8.732], [0.615, 9.852, 8.732], [2.195, 6.405, 8.719], [6.044, 13.402, 8.719], [1.697, 2.727, 8.983], [5.546, 9.723, 8.983], [3.946, 0.824, 9.302], [0.782, 7.821, 9.302], [0.277, 4.201, 9.532], [4.126, 11.198, 9.532], [1.859, 0.703, 9.532], [5.708, 7.7, 9.532], [6.776, 0.586, 9.755], [3.615, 7.57, 9.756], [5.83, 5.638, 10.05], [2.663, 12.639, 10.03], [1.775, 5.297, 10.488], [5.623, 12.304, 10.485], [3.978, 3.547, 10.732], [0.783, 10.536, 10.739], [6.791, 3.17, 11.267], [3.606, 10.16, 11.244], [2.021, 1.285, 11.587], [5.86, 8.291, 11.577], [6.946, 1.107, 11.825], [3.772, 8.114, 11.814], [6.966, 3.848, 13.411], [3.742, 10.842, 13.318], [4.828, 0.979, 11.952], [1.647, 7.978, 11.952], [3.951, 6.036, 12.208], [0.767, 13.01, 12.208], [3.468, 2.456, 12.558], [7.28, 9.427, 12.579], [1.863, 5.966, 12.54], [5.682, 12.988, 12.544], [6.782, 5.731, 12.551], [3.604, 12.746, 12.503], [2.003, 3.909, 12.927], [5.82, 10.908, 12.947], [4.87, 3.688, 13.405], [1.661, 10.683, 13.389], [7.075, 1.854, 13.76], [3.852, 8.836, 13.734], [7.825, 2.56, 16.451], [10.196, 4.328, 15.632], [8.697, 6.94, 14.857], [5.17, 6.468, 14.869], [13.21, 9.318, 15.392], [9.162, 9.81, 16.011], [7.499, 12.857, 15.077], [4.476, 12.115, 15.458], [10.158, 14.702, 14.585], [5.675, 15.603, 15.625], [6.441, 4.161, 18.441], [10.199, 3.703, 18.481], [8.411, 6.559, 18.06], [11.772, 6.653, 17.903], [10.006, 9.262, 18.612], [6.454, 9.353, 18.373], [7.66, 12.231, 18.058], [11.343, 12.098, 18.403], [9.486, 14.662, 18.466], [12.868, 14.944, 18.455], [8.437, 2.963, 20.977], [11.943, 2.963, 20.977], [9.976, 5.761, 20.977], [6.47, 5.761, 20.977], [11.516, 8.56, 20.977], [8.009, 8.56, 20.977], [9.549, 11.359, 20.977], [6.042, 11.359, 20.977], [11.088, 14.157, 20.977], [7.582, 14.157, 20.977], [8.117, 4.919, 23.676], [11.623, 4.919, 23.676], [9.656, 7.718, 23.676], [6.15, 7.718, 23.676], [11.196, 10.516, 23.676], [7.69, 10.516, 23.676], [9.229, 13.315, 23.676], [12.736, 13.315, 23.676], [10.769, 16.114, 23.676], [7.262, 16.114, 23.676]]}, "work_of_adhesion_is_capped": "The calculated work to part is larger than the metal's own work of cohesion, so the work of adhesion is the latter. The work to part is the interface's, and a margin of under about 0.1 J/m² doesn't settle which would break first.", "notes_on_the_results": {"warnings": ["The first layer's atoms have moved sideways against one another by 1.3 Å in rms, so that layer has turned or rearranged under the rest of the film, and the results are for that structure. In PET-MAD this placing takes 1.96 J/m² to part, against a median of 1.94 for all 16."]}, "run_times": ["search of a film's placings with PET-MAD (112 atoms): 85 s on 16 vCPUs (Intel Xeon).", "r²SCAN+rVV10 relaxation of a slab, 6 runs (40 to 112 atoms): 29 to 605 s each on 16 vCPUs (AMD EPYC, Intel Xeon)."]}